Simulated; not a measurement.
{"formula": "ZrSe3", "space_group": "P2_1/m", "property": "point defect", "of": {"defect": "As on Se's site", "site": ["Se", "2e", 0.6141, 0.25, 0.8326]}, "method": {"name": "DD-RSH-CAM supercell at one k-point, with the atoms held where r²SCAN+rVV10 left them after a search in PBEsol, and corrected for its size", "program": "VASP 6.6.1, with our DFT code for the band gap and the permittivities, and pydefect 0.10.1 for the correction", "known_error": "Four deep acceptors' levels were 0.4 to 1.2 eV deeper than measured."}, "notes": ["Charges from +3 to −1 were calculated, in a supercell of 48 atoms whose images lie 10.3 Å apart. There, at one mean-value k-point, away from Γ, VASP relaxed 17 defect structures with PBEsol, and then, with r²SCAN+rVV10, the best at each charge that the defect held. A relaxation stops, often at its first step in the second functional, once it is predicted to gain under 4 meV more in the first or 8 meV in the second, and that gain is counted. One that runs out of steps may have up to 50 meV left. The size correction (after Kumagai and Oba) uses a static permittivity of 6.9 to 17.4 by axis. Of three sites it is on the one that is lowest at a charge of −1, by 0.01 and 0.73 eV in PBEsol. Its other charges were started only there, and on another site its levels may differ.", "Only the nearest neighbours are listed, so longer bonds may be left out."], "caution": "Some of these results are doubtful; see the notes after them.", "values": {"host_band_gap_eV": 1.11, "stable_charges": [3, 1, 0, -1], "further_charges_may_be_stable": true, "transition_levels": [{"charges": "+3/+1", "above_valence_band_eV": 0.05, "below_conduction_band_eV": 1.05}, {"charges": "+1/0", "above_valence_band_eV": 0.19, "below_conduction_band_eV": 0.91}, {"charges": "0/-1", "above_valence_band_eV": 0.63, "below_conduction_band_eV": 0.47}]}, "structure": {"cell": {"a": 5.438, "b": 3.762, "c": 9.494, "beta": 97.56}, "sites": [["Zr", "2e", 0.2144, 0.25, 0.3435], ["Se", "2e", 0.0446, 0.25, 0.8267], ["Se", "2e", 0.6141, 0.25, 0.8326], ["Se", "2e", 0.737, 0.25, 0.4456]], "relaxed_in": "r²SCAN+rVV10", "starting_structure": "a measured one from the Crystallography Open Database"}, "ground_state": {"method": "r²SCAN+rVV10", "program": "our DFT code", "energy_above_hull_meV_per_atom": 0, "magnetic_order": "none"}, "notes_on_the_results": {"notes": ["VASP then ran DD-RSH-CAM on five of the defect's structures and on the perfect cell, with the atoms held. Those are the states that were stable in r²SCAN or might become so, and the hybrid hasn't tested any other charge. The valence-band top is the perfect cell's highest level, moved by r²SCAN's step from its k-point to the true top, and the gap of 1.1 eV is DD-RSH-CAM's by our DFT code. DD-RSH-CAM's share of exact exchange falls from 100% at short range to 11% at long range, which is the inverse of the crystal's electronic permittivity, and is half way between at 0.4 Å. Where a band edge is made of d levels whose shell isn't full, DD-RSH-CAM's gap can be far too wide: by 1 to 3 eV in the monoxides from MnO to NiO (Liu et al., 2020, J. Phys.: Condens. Matter 32, 015502). In our tests it is 0.7 eV too wide in TiO₂, whose shell is empty, and in LiCoO₂, whose cobalt has no moment, it is 6.5 eV where HSE06 gives 4.2.", "As the Fermi level rises through the gap, the defect's charge goes from +3 to +1, then 0, then −1. (+3/+1) lies 0.05 eV above the valence-band top and 1.05 eV below the conduction-band bottom. It takes more than one electron at once, but there the charge +2 lies 0.01 eV higher, so near that a negative U isn't shown. (+1/0) lies 0.19 eV above the valence-band top and 0.91 eV below the conduction-band bottom. (0/−1) lies 0.63 eV above the valence-band top and 0.47 eV below the conduction-band bottom.", "Counting from the valence-band top, the study from r²SCAN+rVV10's energies, in HSE06's gap of 1.0 eV, has (+1/0) at 0.04 eV; (0/−1) at 0.50 eV. That puts (+1/0) 1.00 eV and (0/−1) 0.54 eV below HSE06's conduction-band bottom.", "At a charge of −1, it has 1 Se at 2.44 Å and 2 Zr at 2.72 Å, where Se had 1 Se at 2.35 Å and 2 Zr at 2.76 Å. At a charge of 0, with one unpaired electron and 49% of the atoms' spin on one As, it has 1 Se at 2.39 Å and 2 Zr at 2.79 Å, where Se had 1 Se at 2.35 Å and 2 Zr at 2.76 Å. At a charge of +1, it has 2 Se at 2.38 to 2.61 Å and 1 Zr at 2.88 Å, where Se had 1 Se at 2.35 Å and 2 Zr at 2.76 Å, and lies 0.6 Å off the site, and one Se atom has moved 0.8 Å towards the defect's site. At a charge of +3, it has 3 Se at 2.38 to 2.55 Å, where Se had 1 Se at 2.35 Å and 2 Zr at 2.76 Å, and lies 1.4 Å off the site.", "That near the valence-band top, and at so high a charge, (+3/+1) may not lie in the gap at all, given the error of the correction for the cell's size.", "The remaining notes are on the crystal's structure and ground state.", "At its size, the gap in r²SCAN+rVV10 is typically 20 to 40% too narrow, by our tests, and can be under half the real one."]}, "run_times": {"this_property": ["Our DFT code, r²SCAN DFPT permittivity and Born charges with their ground state (8 atoms, 120 k-points, 480-point k-mesh for the density and further k-points of its own for the field's response): 1.9 min on 16 vCPUs (AMD EPYC).", "Our DFT code, RPA@r²SCAN dielectric matrix at one q-point with its ground state (8 atoms, 4 k-points, 803 empty bands, 150 eV screening cutoff): 14 s on 16 vCPUs (AMD EPYC).", "Our DFT code, DD-RSH-CAM single point (8 atoms, 80 k-points): 60 s on 16 vCPUs (AMD EPYC).", "Our DFT code, DD-RSH-CAM's screened stand-in single point with band energies (8 atoms, 80 k-points, bands at 4 k-points): 1.8 min on 16 vCPUs (AMD EPYC).", "Our DFT code, r²SCAN single point, 2 runs (8 atoms): 15 s (48 k-points) and 20 s (210 k-points) on 4 vCPUs (Intel Xeon).", "Our DFT code, r²SCAN single point with band energies (8 atoms, 120 k-points, bands at 191 k-points): 21 s on 16 vCPUs (Intel Xeon).", "Our DFT code, r²SCAN single point with band energies, 4 runs (8 atoms, 120 k-points): from 7 s (bands at 4 k-points) to 17 s (bands at 29 k-points) on 4 vCPUs, summing to 49 s.", "Our DFT code, HSE06 single point with band energies (8 atoms, 80 k-points, bands at 4 k-points): 56 s on 16 vCPUs (AMD EPYC).", "Our DFT code, r²SCAN DFPT Γ-point phonons, permittivity and Born charges with their ground state (8 atoms, 120 k-points, 480-point k-mesh for the density and further k-points of its own for the field's response): 7.6 min on 16 vCPUs (Intel Xeon).", "pydefect, finite-size charge corrections, 22 runs: 2 to 4 s each on 4 vCPUs, summing to 55 s.", "Its runs, timed or not, include those on the perfect crystal, and the semilocal search for the defect's structures."]}}